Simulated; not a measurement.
{"formula": "Ag2InAl", "space_group": "P4/mmm", "property": "Bader charges", "method": {"name": "r²SCAN, with Bader's analysis of the density", "program": "our DFT code", "known_error": "In our tests on over 100 crystals, our DFT code's and VASP's mean charges of an element differed by 0.01 e in the median, and by about 0.3 e at most, in perchlorates, where our DFT code's match a calculation with all the electrons."}, "notes": ["A Bader charge is not an oxidation state: in a salt it's usually smaller, and in an alloy it also counts how the atoms share the space.", "Our own script averages the atoms' charges, and gives any maximum of the density on a bond between two like atoms of a non-metal or metalloid to those atoms.", "Electrons between the atoms, as in an electride, count as an atom's unless the density has a maximum there."], "structure": {"cell": {"a": 2.972, "c": 8.413}, "sites": [["Ag", "2g", 0, 0, 0.2829], ["In", "1c", 0.5, 0.5, 0], ["Al", "1d", 0.5, 0.5, 0.5]], "relaxed_in": "r²SCAN", "starting_structure": "a calculated one from the Alexandria database"}, "values": {"mean_charges_e": {"Ag": -0.54, "In": 0.12, "Al": 0.97}, "mean_basin_volumes_Å3": {"Ag": 20.5, "In": 21.6, "Al": 11.7}}, "ground_state": {"method": "r²SCAN", "program": "our DFT code", "energy_above_hull_meV_per_atom": 74, "magnetic_order": "none"}, "run_times": {"this_property": ["Our DFT code, r²SCAN single point with Bader charges (4 atoms, 2,890 k-points): 10 s on 4 vCPUs (AMD EPYC)."]}}